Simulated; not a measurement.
{"formula": "Ba5Sr4Ca4", "space_group": "Cm", "property": "relaxed structure and formation energy", "method": {"name": "r²SCAN", "program": "dft", "known_error": "On alloys and other crystals with few anions or none in our tests, it missed measured formation enthalpies by 0.05 eV per atom and volumes by 1.5% on average. Its competing phases and elements may have used any of our builds. Put on one zero, their energies agreed within 0.13 meV per atom in nine of ten, but about one magnetic run in fifty ended in another state."}, "notes": ["A learned potential took the relaxation's first steps, and DFT finished it. No distortion of lower symmetry was looked for, except any that an order of spins or orbitals brings, so the crystal may be unstable against one.", "The hull is built from a list of measured and predicted phases of these elements, in the same method. Most of those were relaxed by a learned potential and then loosely by DFT, which in a few left the potential's cell as it was.", "The states at the Fermi level are averaged over about 0.1 eV.", "A label such as Ba1 counts that element's sites, in the structure's order.", "The formation energy is relative to bcc Ba, fcc Sr (ferromagnetic in r²SCAN, unlike the real metal; the moments lower that metal by about 8 meV per Sr atom) and fcc Ca."], "caution": "Some of these results are doubtful; see the notes after them.", "structure": {"cell": {"a": 24.94, "b": 4.654, "c": 17.685, "beta": 134.7}, "sites": [["Ba", "2a", 0, 0, 0], ["Ba", "2a", 0.0969, 0, 0.69], ["Ba", "2a", 0.2396, 0, 0.0804], ["Ba", "2a", 0.5313, 0, 0.8228], ["Ba", "2a", 0.8268, 0, 0.5742], ["Sr", "2a", 0.2966, 0, 0.7421], ["Sr", "2a", 0.3995, 0, 0.4507], ["Sr", "2a", 0.6983, 0, 0.2407], ["Sr", "2a", 0.7941, 0, 0.9422], ["Ca", "2a", 0.135, 0, 0.359], ["Ca", "2a", 0.4704, 0, 0.1673], ["Ca", "2a", 0.608, 0, 0.5029], ["Ca", "2a", 0.9343, 0, 0.2992]], "relaxed_in": "r²SCAN", "before_relaxation": {"source": "a calculated one from the Alexandria database", "space_group": "I4/m", "cell": {"a": 17.035, "c": 4.818}, "sites": [["Ba", "2a", 0, 0, 0], ["Ba", "8h", 0.2958, 0.4536, 0], ["Sr", "8h", 0.1502, 0.2444, 0], ["Ca", "8h", 0.0717, 0.6014, 0]]}}, "values": {"formation_energy_eV_per_atom": -0.001, "energy_above_hull_meV_per_atom": 13, "cohesive_energy_eV_per_atom": 1.98, "band_gap_eV": 0.0, "states_at_fermi_level_per_eV_per_atom": 0.7, "unenhanced_sommerfeld_coefficient_mJ_per_K2_per_mol_of_atoms": 1.65, "density_g_per_cm3": 2.73, "volume_Å3_per_atom": 56.11, "magnetic_order": "ferromagnetic", "kind_of_order_is_decided_in_this_method": true, "net_moment_μB_per_formula_unit": 0.8, "dimensions_of_bonding": 3, "is_polar": true, "nearest_neighbours_Å": {"Ca–Ca": 3.77, "Sr–Ca": 4.0, "Ba–Ca": 4.14, "Ba–Ba": 4.36}, "neighbours": {"Ba1": "3 Ca (2 at 4.22 and 1 at 4.64 Å), 5 Sr (2 at 4.29, 2 at 4.40 and 1 at 4.47 Å) and 5 Ba (2 at 4.39, 2 at 4.65 and 1 at 5.08 Å)", "Ba2": "2 Ca at 4.21 Å, 5 Sr (2 at 4.27, 2 at 4.32 and 1 at 4.38 Å) and 5 Ba (2 at 4.36, 2 at 4.65 and 1 at 5.08 Å) [1 more Ca at 4.98 Å]", "Ba3": "2 Ca at 4.19 Å, 5 Sr (2 at 4.23, 2 at 4.31 and 1 at 4.69 Å) and 6 Ba (2 at 4.46, 2 at 4.65 and 2 at 5.08 Å) [1 more Ca at 4.80 Å]", "Ba4": "10 Ba at 4.36 to 4.65 Å and 2 Sr at 4.87 and 4.96 Å", "Ba5": "3 Ca (2 at 4.14 and 1 at 4.66 Å), 5 Sr (2 at 4.24, 1 at 4.30 and 2 at 4.36 Å) and 4 Ba (2 at 4.38 and 2 at 4.65 Å) [distorted anticuboctahedron]", "Sr1": "2 Ca at 4.18 Å, 6 Ba (5 at 4.24 to 4.40 and 1 at 4.96 Å) and 4 Sr (2 at 4.27 and 2 at 4.65 Å) [1 more Ca at 4.87 Å]", "Sr2": "3 Ca (2 at 4.08 and 1 at 4.60 Å), 4 Sr (2 at 4.26 and 2 at 4.65 Å) and 6 Ba at 4.27 to 4.87 Å", "Sr3": "2 Ca at 4.12 Å, 4 Sr (2 at 4.26 and 2 at 4.65 Å) and 5 Ba (2 at 4.29, 1 at 4.30 and 2 at 4.31 Å)", "Sr4": "3 Ca (2 at 4.00 and 1 at 4.59 Å), 5 Ba (2 at 4.23, 2 at 4.32 and 1 at 4.47 Å) and 4 Sr (2 at 4.27 and 2 at 4.65 Å)", "Ca1": "7 Ca (4 at 3.77 to 3.84 and 3 at 4.33 to 4.65 Å), 2 Sr at 4.12 Å and 3 Ba (2 at 4.14 and 1 at 4.64 Å)", "Ca2": "5 Ca (2 at 3.77, 2 at 3.82 and 1 at 4.28 Å), 2 Sr at 4.00 Å and 2 Ba at 4.22 Å", "Ca3": "7 Ca at 3.84 to 4.65 Å, 3 Sr (2 at 4.18 and 1 at 4.60 Å) and 3 Ba (2 at 4.21 and 1 at 4.66 Å)", "Ca4": "5 Ca (2 at 3.82, 2 at 3.90 and 1 at 4.33 Å), 3 Sr (2 at 4.08 and 1 at 4.59 Å) and 2 Ba at 4.19 Å"}, "lowest_mixture_of_other_formulas": [{"formula": "Ba13Sr2", "space_group": "P-1", "share_of_atoms": 0.444, "formation_energy_eV_per_atom": -0.022, "structure_is_from": "Alexandria"}, {"formula": "Sr2Ca", "space_group": "P-3m1", "share_of_atoms": 0.373, "formation_energy_eV_per_atom": -0.01, "structure_is_from": "our own calculations"}, {"formula": "Ca", "share_of_atoms": 0.183}], "energy_above_that_mixture_meV_per_atom": 13}, "notes_on_the_results": {"notes": ["The crystal's relaxation began in space group I4/m with 13 atoms in the primitive cell, and didn't keep that symmetry.", "Another structure of this formula, one from Alexandria in space group I4/m, lies 2 meV per atom above the crystal, which counts as a tie, and has nearly the same volume.", "DFT often gives a metal weak moments that the real one lacks, so this one's may not be real."]}, "run_times": {"relaxation_and_ground_state": ["The learned potential PET-MAD, first guess at the structure, which DFT may not use (13 atoms): 13 s on 4 vCPUs (AMD EPYC).", "r²SCAN single point, 8 runs: from 18 s (13 atoms, 40 k-points, light settings) to 17 min (26 atoms, 20 k-points, spin-polarised, light settings) on 4 vCPUs, summing to 36 min.", "r²SCAN single point (26 atoms, 20 k-points, spin-polarised, light settings): 7 s on one H100 GPU.", "r²SCAN relaxation (13 atoms, 81 k-points, spin-polarised, 6 steps): 5.3 min on 4 vCPUs (Intel Xeon Platinum 8124M).", "r²SCAN relaxation, 4 runs (13 atoms): from 7 s (135 k-points, 2 steps) to 7.4 min (81 k-points, spin-polarised, 8 steps) on 16 vCPUs, summing to 11 min.", "r²SCAN relaxation (13 atoms, 135 k-points, spin-polarised, 2 steps): 11 s on one H100 GPU.", "r²SCAN single point with band energies (13 atoms, 135 k-points, bands at 96 k-points, spin-polarised): 12 s on one H100 GPU.", "Together these used 5.7 vCPU-hours and 30 s of an H100."]}}